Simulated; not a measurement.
{"formula": "Sr3PdGe3", "space_group": "C2/m", "property": "plasma frequency and Fermi velocity", "method": {"name": "r²SCAN", "program": "The DFT code and BoltzTraP2 26.3.1", "known_error": "In our tests on 28 metals, its plasma frequencies missed the measured ones by 13% in the median and were mostly too high, most of all in the magnets Fe and FeSn, at 1.7 and 2.6 times the measured."}, "notes": ["BoltzTraP2 interpolated the bands from 1101 irreducible k-points. The sums over the Fermi surface are at 300 K, without spin–orbit coupling. The plasma frequency is Drude's, unscreened. All electrons are taken to have one mean free path λ, which isn't calculated. Correlations that make electrons heavier are left out."], "structure": {"cell": {"a": 11.434, "b": 4.567, "c": 15.165, "beta": 109.56}, "sites": [["Sr", "4i", 0.0438, 0, 0.2746], ["Sr", "4i", 0.1717, 0, 0.5773], ["Sr", "4i", 0.3111, 0, 0.8932], ["Pd", "4i", 0.4104, 0, 0.1261], ["Ge", "4i", 0.0579, 0, 0.9461], ["Ge", "4i", 0.341, 0, 0.2733], ["Ge", "4i", 0.4661, 0, 0.5745]], "relaxed_in": "r²SCAN", "starting_structure": "a calculated one from the Alexandria database"}, "values": {"plasma_frequency_eV": 2.52, "rms_fermi_velocity_1e5_m_per_s": 4.09, "resistivity_times_mean_free_path_1e-16_ohm_m2": 35.0, "lowest_plasma_frequency_eV": 1.07, "highest_plasma_frequency_eV": 3.44, "resistivity_times_mean_free_path_along_best_axis_1e-16_ohm_m2": 19.8, "resistivity_times_mean_free_path_along_worst_axis_1e-16_ohm_m2": 116}, "ground_state": {"method": "r²SCAN", "program": "dft", "energy_above_hull_meV_per_atom": 20, "magnetic_order": "none"}, "notes_on_the_results": {"notes": ["The plasma frequency is 3.44 eV along b, 2.45 at 6° from c and 1.07 at 6° from the normal to the bc plane, with a root mean square of 2.52. On their own k-mesh, these sums have 0.39 states per eV and atom at the Fermi level.", "The resistivity times λ is 19.8 × 10⁻¹⁶ Ω m² along b, 37.5 at 9° from c and 116 at 9° from the normal to the bc plane, with a harmonic mean of 35.0."]}, "run_times": {"this_property": ["r²SCAN single point with band energies, 7 runs (14 atoms, 144 k-points): from 20 s (bands at 64 k-points) to 77 s (bands at 1,101 k-points) on 16 vCPUs (AMD EPYC), summing to 5.9 min.", "BoltzTraP2, band interpolation and Boltzmann transport, 4 runs (14 atoms, 6 bands): from 3 s (64 irreducible k-points) to 6 s (1,101 irreducible k-points) on 4 vCPUs (AMD EPYC), summing to 15 s.", "Together these used 96 vCPU-minutes."]}}